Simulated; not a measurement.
{"formula": "Ga3AlN4", "space_group": "Pm", "property": "point defect", "of": {"defect": "Al vacancy"}, "method": {"name": "r²SCAN supercell at one k-point, searched from several starting structures in PBEsol, corrected for its size, and set against HSE06's band edges", "program": "VASP 6.6.1, with our DFT code for the band edges and the permittivity, and pydefect 0.10.1 for the correction", "known_error": "This sort of defect wasn't checked systematically, but donors' levels deeper than 0.1 eV were 0.4 eV from measured ones on average, and anion vacancies' 0.6 eV, and localised holes were up to 0.8 eV too deep; formation energies were 0.5 eV off for Schottky and Frenkel pairs, nearly all in halides, and a like calculation of neutral oxygen vacancies was 0.8 eV off."}, "notes": ["Charges from +3 to −3 were calculated, in a supercell of 64 atoms whose images lie 9.8 Å apart. There, at one mean-value k-point, away from Γ, VASP relaxed 49 defect structures with PBEsol, and then, with r²SCAN, the best at each charge that the defect held. A relaxation stops, often at its first step in the second functional, once it is predicted to gain under 4 meV more in the first or 8 meV in the second, and that gain is counted. One that runs out of steps may have up to 50 meV left. The size correction (after Kumagai and Oba) uses a static permittivity of 9.0 to 10.1 by axis.", "At a charge of −1 or above, the vacancy's holes can bond the anions around it in many ways. So further starting structures brought those anions together, or moved one towards the empty site. The most promising new structures, if any, were also relaxed in r²SCAN, and count where it finds them clearly lower. A still lower one isn't ruled out.", "N₂ is taken as no richer than at 1000 K and 1 bar, and all else is at 0 K.", "The remaining notes are on the crystal's structure and ground state.", "The gap in r²SCAN is typically 20 to 30% too narrow, by our tests."], "caution": "Some of these results are doubtful; see the notes after them.", "structure": {"cell": {"a": 5.139, "b": 3.163, "c": 5.477, "beta": 90.04}, "sites": [["Ga", "1a", 0, 0, 0], ["Ga", "1a", 0.4994, 0, 0.6653], ["Ga", "1b", 0.0001, 0.5, 0.4964], ["Al", "1b", 0.4987, 0.5, 0.1642], ["N", "1a", 0.3819, 0, 0.0055], ["N", "1a", 0.879, 0, 0.6653], ["N", "1b", 0.3798, 0.5, 0.4909], ["N", "1b", 0.8675, 0.5, 0.1642]], "relaxed_in": "r²SCAN", "starting_structure": "a calculated one from the Materials Project"}, "values": {"host_band_gap_eV": 3.72, "stable_charges": null, "transition_levels": [{"charges": "-1/-2", "above_valence_band_eV": null, "below_conduction_band_eV": null}, {"charges": "-2/-3", "above_valence_band_eV": 2.62, "below_conduction_band_eV": 1.1, "kind": "hole localised at the defect"}], "formation_energy_with_fermi_level_at_valence_band_top_eV": {"+1": 6.92, "-1": null, "-2": 10.8, "-3": 13.42}, "formation_energy_with_fermi_level_in_mid_gap_eV": 7.08, "growth_for_these_energies": {"favours_the_defect": "most", "chemical_potentials_from_elements_at_0_K_eV": {"Al": -2.23}, "in_equilibrium_with": ["N₂ gas at 1000 K and 1 bar", "solid AlN from the Materials Project"]}, "opposite_growth": {"chemical_potentials_from_elements_at_0_K_eV": {"Al": -1.96}, "in_equilibrium_with": ["elemental Ga", "solid AlN from the Materials Project", "solid GaN from the Materials Project"], "adds_to_formation_energy_eV": 0.28}, "unpaired_electrons": {"-2": 1, "-3": 0}, "capture_of_a_carrier": {"charge_before": -2, "captures": "electron", "zero_phonon_line_eV": 1.1, "relaxation_energy_eV": 0.53, "mean_phonon_energy_meV": 61, "huang_rhys_factor": 8.7, "classical_barrier_to_nonradiative_capture_eV": 0.15, "emission_peak_if_radiative_eV": 0.57, "emission_width_at_300_K_eV": 0.46}}, "ground_state": {"method": "r²SCAN", "program": "our DFT code", "energy_above_hull_meV_per_atom": 4, "magnetic_order": "none"}, "notes_on_the_results": {"notes": ["Aligned by the mean electrostatic potential, HSE06's valence-band top lies 0.58 eV below r²SCAN's, and its conduction-band bottom 0.26 eV above r²SCAN's, whose gap is 2.88 eV with the supercell's settings. Unless it is said below, a deep level stays put while those edges move, so its depth changes by that edge's shift.", "At the level (−2/−3) the hole is localised on a single N (one with 3 Ga neighbours). Its energy is taken from the orbital that it empties, in the distorted cell with that orbital filled, since r²SCAN would spread it out, and moves with the valence-band top from r²SCAN to HSE06.", "At a charge of −3, its 4 nearest N (at first 1.90 Å away) move about 0.25 Å outwards. At a charge of +1, one N atom nearby moves 2.1 Å, into the empty site, and then has 2 N at 1.45 Å. At a charge of −2 the defect has the localised hole. 65% of its orbital is on one N. The N's 3 bonds to Ga, of 1.85 Å, lengthen by 0.06 Å.", "These energies put the crystal 4 meV per atom above its competing phases of other formulas, which is within the functional's error, so it is taken as level with them, which narrows the chemical potentials' range or fixes them.", "At a charge of −2 the defect can capture an electron from the conduction-band bottom, which frees 1.10 eV. The atoms then move, by 1.4 amu^½ Å in mass-weighted distance, and give 0.53 eV to phonons, so the emission peaks at 0.57 eV. Of that relaxation, 0.19 eV is the correction for the cell's size, mostly for the ions' polarisation beyond it. The motion and its forces are only those within the cell. By the forces that set off that motion, the phonons' mean energy is 61 meV, and so the Huang–Rhys factor is 8.7. That makes the band 0.42 eV wide at half its height in the cold, and 0.46 eV at 300 K. The two states' parabolas cross 0.15 eV up, which is the classical barrier to capture without light. Any error in HSE06's gap passes into these energies. Stiff modes rule the phonons' mean energy, so the Huang–Rhys factor is a lower bound. In our tests in GaN, this method's emission peaks were 0.15 to 0.9 eV too low.", "These further numbers aren't settled. States at a charge of +3, 0 and −1 aren't counted, since this method can't put a further, loosely held hole on the same footing as the trapped first one. If they are counted, then by r²SCAN's own states, at +3, +2, +1, 0, −1, −2 and −3, without the trapped one, (+3/0) lies 0.66 eV above the valence-band top, (0/−1) lies 1.66 eV above the valence-band top and (−1/−2) lies 1.53 eV below the conduction-band bottom. The formation energy in mid-gap is then 6.94 eV, under the conditions of growth that favour the defect most.", "With the Fermi level at the valence-band top, N on Al's site and a distant vacancy of N together cost 1.3 eV less, so there this vacancy may turn into such a pair. With the Fermi level at the valence-band top, Ga on Al's site and a distant vacancy of Ga together cost 1.7 eV less, so there this vacancy may turn into such a pair. Whether a charge more positive than −1 is stable isn't known, since that turns on an energy that this method can't give.", "These numbers aren't settled, and are only for information. The charges that came out stable are +1, −2 and −3. With the Fermi level at the valence-band top, the formation energy came out at 10.55 eV or less at a charge of −1. A bound isn't a run's energy, but that of the next charge with a weakly bound carrier added. Counted from the valence-band top, the runs put the level (+1/−2) at 1.29 eV.", "The size correction reaches 2.8 eV, so the energy at a charge of −3 is less sure. Only the nearest neighbours are listed, so longer bonds may be left out. HSE06 often makes so wide a gap too narrow, by a few tenths of an eV or, in the widest, by over 2 eV, so levels may lie further from one edge or both than is given, and one just inside the true gap may be missed. The edges' error also passes into the formation energies of charged states, and of those with a shallow or localised carrier.", "The remaining notes are on the crystal's structure and ground state.", "An estimate puts this formula's other structure higher. It rests on a stored DFT result in our DFT code's r²SCAN."]}, "run_times": {"this_property": ["Our DFT code, r²SCAN single point (8 atoms, 90 k-points): 5 s on 4 vCPUs (AMD EPYC 9R45).", "Our DFT code, HSE06 single point with band energies (8 atoms, 108 k-points, bands at 1 k-point): 26 s on 16 vCPUs (Intel Xeon).", "Our DFT code, r²SCAN single point with band energies (8 atoms, 216 k-points, bands at 4 k-points): 6 s on 4 vCPUs (AMD EPYC 9R45).", "Our DFT code, r²SCAN DFPT Γ-point phonons, permittivity and Born charges with their ground state (8 atoms, 168 k-points, further k-points of its own for the field's response): 50 s on 4 vCPUs (Intel Xeon Platinum 8488C).", "pydefect, finite-size charge corrections, 54 runs: 2 to 3 s each on 4 vCPUs, summing to 2.1 min.", "Its runs, timed or not, include those on the perfect crystal, and any on an element, but not those behind its hull of competing phases."]}}